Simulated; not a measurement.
{"formula": "Ru2Ge3", "space_group": "P-4c2", "property": "relaxed structure and ground state", "method": {"name": "r²SCAN0", "program": "dft", "in_general": "The crystal is relaxed with density functional theory in a plane-wave PAW code, using r²SCAN0, a hybrid of r²SCAN with a quarter of exact exchange, with spin. DFT starts from a learned potential's guess (PET-MAD or PET-OMat) where that lies near the starting structure, and from the starting structure too where the guess goes far. A few collinear magnetic orders are tried wherever a moment survives, and the relaxation keeps the starting symmetry unless such an order lowers it. All this is at 0 K, for perfectly ordered crystals, without zero-point energy, spin–orbit coupling, a Hubbard U or long-range dispersion forces. Here r²SCAN relaxes each crystal first and searches its magnetic orders. r²SCAN0 then relaxes it again on a coarser k-mesh, and its energy is corrected to the usual mesh by the change that r²SCAN shows between the two. In HSE06, where we tested it, that leaves an error of about 2 meV per atom in an insulator, and up to 20 in a metal. Where both functionals give a crystal no moments and a gap of over 0.15 eV, and r²SCAN shows that the coarser mesh displaces its structure, that is corrected in the same way.", "caveats": ["r²SCAN0 is meant for wide gaps. In our tests, those that it put under 5 eV were 0.8 eV too wide on average."]}, "values": {"volume_Å3_per_atom": 14.83, "density_g_per_cm3": 9.41, "formation_energy_eV_per_atom": -0.516, "band_gap_eV": 1.49, "least_direct_gap_eV": 1.49, "magnetic_order": "none"}, "structure": {"cell": {"a": 5.683, "c": 9.184}, "sites": [["Ru", "2a", 0, 0, 0.25], ["Ru", "2d", 0.5, 0.5, 0], ["Ru", "4i", 0, 0.5, 0.1228], ["Ge", "4e", 0.3262, 0.3262, 0.25], ["Ge", "8j", 0.1513, 0.282, 0.9143]], "relaxed_in": "r²SCAN0", "starting_structure": "a calculated one from the Materials Project", "before_relaxation": {"space_group": "P-4c2", "cell": {"a": 5.739, "c": 9.28}, "sites": [["Ru", "2a", 0, 0, 0.25], ["Ru", "2d", 0.5, 0.5, 0], ["Ru", "4i", 0, 0.5, 0.1235], ["Ge", "4e", 0.3267, 0.3267, 0.25], ["Ge", "8j", 0.1515, 0.2824, 0.9144]]}}, "notes_on_the_results": {"notes": ["Relaxed Ru₂Ge₃: space group P-4c2, 20 atoms in the primitive cell, 14.83 Å³ per atom, 9.41 g/cm³", "Neighbours: Ru1 has 6 Ge (4 at 2.36 and 2 at 2.62 Å) and 4 Ru at 3.07 Å. Ru2 has 8 Ge (4 at 2.47 and 4 at 2.69 Å) and 4 Ru at 3.06 Å. Ru3 has 8 Ge (6 at 2.40 to 2.57 and 2 at 3.07 Å) and 4 Ru (2 at 3.06 and 2 at 3.07 Å). Ge1 has 5 Ru (2 at 2.40, 1 at 2.62 and 2 at 2.69 Å) and 3 Ge (1 at 2.79 and 2 at 2.87 Å). Ge2 has 5 Ru (4 at 2.36 to 2.57 and 1 at 3.07 Å) and 4 Ge (1 at 2.87 and 3 at 3.02 Å).", "Formation energy: −0.516 eV per atom, from hcp Ru (space group P6_3/mmc) and Ge (space group Fd-3m).", "Magnetism: no moments. No lower state with moments came from a search in r²SCAN, or from a start with high spins in r²SCAN0.", "r²SCAN had relaxed the crystal to 15.26 Å³ per atom.", "Band gap (r²SCAN0): 1.49 eV, direct, at Γ. On this structure r²SCAN's gap is 0.44 eV, and direct. r²SCAN0 is meant for wide gaps. In our tests, those that it put under 5 eV were 0.8 eV too wide on average."]}, "run_times": {"this_calculation": ["r²SCAN single point, 4 runs (20 atoms): from 8 s (32 k-points) to 53 s (128 k-points) on 4 vCPUs, summing to 1.7 min.", "r²SCAN relaxation (20 atoms, 75 k-points, 5 steps): 21 s on 4 vCPUs (Intel Xeon 6975P-C).", "r²SCAN0 single point, 2 runs (20 atoms): 35 s (32 k-points) and 67 s (75 k-points) on 16 vCPUs (AMD EPYC).", "r²SCAN0 single point (20 atoms, 32 k-points, spin-polarised): 38 s on 32 vCPUs (AMD EPYC).", "r²SCAN0 single point (20 atoms, 32 k-points, spin-polarised): 2.5 min on 32 vCPUs (AMD EPYC).", "r²SCAN0 relaxation (20 atoms, 32 k-points, 6 steps): 2.1 min on 16 vCPUs (Intel Xeon).", "r²SCAN single point with band energies (20 atoms, 72 k-points, bands at 63 k-points): 21 s on 16 vCPUs (Intel Xeon).", "r²SCAN single point with band energies, 2 runs (20 atoms, 72 k-points): 15 s (bands at 5 k-points) and 19 s (bands at 13 k-points) on 4 vCPUs (AMD EPYC).", "r²SCAN0 single point with band energies (20 atoms, 75 k-points, bands at 2 k-points): 2.1 min on 16 vCPUs (Intel Xeon).", "Together these used 3.5 vCPU-hours."]}}